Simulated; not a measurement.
{"formula": "BiMoF6", "space_group": "R-3", "property": "band gap and magnetic moments under pressure", "method": {"name": "r²SCAN+U (U = 2.7 eV on Mo), from cells of slightly less and more volume with the shape and atoms relaxed, at 0 K", "program": "dft", "known_error": "In our tests of r²SCAN on nine mostly stiff crystals without moments, the gap's dE/d ln V was on average 1.0 eV from the measured one and its dE/dP 7 meV per GPa, though a soft crystal's error per GPa can be many times that, and those tests say nothing of a magnet's slopes."}, "notes": ["The slopes leave out spin–orbit coupling, which can change them.", "The remaining notes are on the crystal's structure and ground state.", "The gap in r²SCAN+U may be too narrow, but a U on Mo or W can also open a gap in a crystal that is really a metal.", "r²SCAN+U can choose the wrong magnetic order, or give one to a crystal that really has none."], "caution": "Some of these results are doubtful; see the notes after them.", "values": {"gap_slope_with_pressure_meV_per_GPa": -47.3, "gap_slope_with_log_volume_eV": 0.6, "least_direct_gap_slope_with_log_volume_eV": -0.04, "log_moment_slope_with_log_volume": 0.0, "hydrostatic_bulk_modulus_GPa": 12.6}, "structure": {"cell": {"a": 5.388, "c": 15.496}, "sites": [["Bi", "3a", 0, 0, 0], ["Mo", "3b", 0, 0, 0.5], ["F", "18f", 0.0208, 0.3648, 0.2465]], "relaxed_in": "r²SCAN+U (U = 2.7 eV on Mo)", "starting_structure": "a calculated one from the Alexandria database"}, "ground_state": {"method": "r²SCAN+U", "program": "dft", "energy_above_hull_meV_per_atom": 56, "band_gap_eV": 3.59, "band_gap_with_spin_orbit_eV": 2.79, "magnetic_order": "ferromagnetic", "kind_of_order_is_decided_in_this_method": false}, "notes_on_the_results": {"notes": ["With 2% less and more volume (steps of 0.02 in ln V), and the shape and atoms relaxed, in the same magnetic order, the pressure changes by +0.29 and −0.21 GPa, which is a bulk modulus of 12.6 GPa. Each 1% of volume changes a by 0.60% and c by −0.21%.", "The r²SCAN+U gap changes by −11 meV when squeezed and by +13 meV when stretched, so dE/d ln V is 0.60 eV and dE/dP is −47.3 meV per GPa.", "The least direct gap changes by +2 meV when squeezed and by 0 meV when stretched, so its dE/d ln V is −0.04 eV and its dE/dP is 2.9 meV per GPa. The two sides differ, so that slope is rough.", "The integral of the spin density's size, which is 0.39 μB per atom, changes by 0.00% when squeezed and by 0.00% when stretched, so d ln m/d ln V is 0.00. The net moment doesn't change.", "A slope of under 1 eV in the volume is within the method's error, so even its sign is unsure.", "The remaining notes are on the crystal's structure and ground state.", "The magnetic order is undecided, since the lowest states are too close to rank with confidence.", "The gap depends on the order: in r²SCAN+U and on the same k-points, another state, with opposed spins and no net moment, has a gap that is 0.25 eV wider."]}, "run_times": {"this_property": ["r²SCAN+U relaxation in a fixed cell, 5 runs (8 atoms, 7×7×7 k-mesh, spin-polarised): from 7 s (1 step) to 17 s (4 steps) on 16 vCPUs (AMD EPYC), summing to 56 s.", "r²SCAN+U single point with band energies, 3 runs (8 atoms, 7×7×7 k-mesh, spin-polarised): from 8 s to 10 s (both of those: bands at 53 k-points) on 16 vCPUs (AMD EPYC), summing to 26 s.", "Together these used 22 vCPU-minutes."]}}